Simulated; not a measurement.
{"formula": "V11Fe", "space_group": "Immm", "property": "magnetic moments under pressure", "method": {"name": "r²SCAN, from cells of slightly less and more volume with the shape and atoms relaxed, at 0 K", "program": "dft", "known_error": "In our tests of r²SCAN on three strongly magnetic metals, the net moment's fall with pressure was within 12% of the measured one in two of them, but three times too small in YFe₂, and in 29 crystals whose d ln m/d ln V was 1 or more, another meta-GGA found no magnetic order in half, and typically differed by a factor of two in the rest."}, "notes": ["The remaining notes are on the crystal's structure and ground state.", "r²SCAN puts the magnetic metals Cr, Fe and Co too low in energy beside many of their compounds, so one that has been made can seem unstable, most of all where that element is among its competing phases.", "r²SCAN can give a metal moments that are too large, or that the real one lacks, and can choose the wrong order."], "values": {"log_moment_slope_with_log_volume": 12.1, "hydrostatic_bulk_modulus_GPa": 144}, "structure": {"cell": {"a": 4.189, "b": 5.949, "c": 12.594}, "sites": [["V", "2a", 0, 0, 0], ["V", "4h", 0, 0.2441, 0.5], ["V", "4i", 0, 0, 0.3306], ["V", "4j", 0.5, 0, 0.1657], ["V", "8l", 0, 0.253, 0.164], ["Fe", "2d", 0.5, 0, 0.5]], "relaxed_in": "r²SCAN", "starting_structure": "a guess, made by putting other elements into another crystal's structure, and relaxing or resizing it with learned potentials"}, "ground_state": {"method": "r²SCAN", "program": "dft", "energy_above_hull_meV_per_atom": 8, "magnetic_order": "ferrimagnetic"}, "notes_on_the_results": {"notes": ["With 2% less and more volume (steps of 0.02 in ln V), and the shape and atoms relaxed, in the same magnetic order, the pressure changes by +3.04 and −2.70 GPa, which is a bulk modulus of 144 GPa. Each 1% of volume changes a by 0.36%, b by 0.34% and c by 0.29%.", "The integral of the spin density's size, which is 0.66 μB per atom, changes by −25.11% when squeezed and by +23.16% when stretched, so d ln m/d ln V is 12.07. The net moment changes by −0.301 and +0.248 μB per formula unit."]}, "run_times": {"this_property": ["r²SCAN relaxation in a fixed cell, 8 runs (12 atoms, 540 k-points, spin-polarised): from 36 s (4 steps) to 2.2 min (3 steps) on 16 vCPUs, summing to 9.4 min."]}}